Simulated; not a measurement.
{"material": "amorphous Al₀.₇Ta₀.₃O₁.₈ on monolayer MoTe₂", "family": "amorphous insulators on monolayer channels", "design": {"channel": "MoTe2", "host": "Al", "guest": "Ta", "share": 0.3, "nitrogen": 0}, "what": "one periodic stack of amorphous Al₀.₇Ta₀.₃O₁.₈ and monolayer MoTe₂, with two interfaces", "formula": "Al38Mo12Ta16H8O101Te24", "method": "A stack is periodic, with one perfect trigonal prismatic sheet of 12 formula units between the two faces of a film of the insulator. The film was melted and quenched alone by the learned potential PET-MAD, with every mass set to 25 u, and four hydrogens on each face, which extra anions balance (two H₂O in an oxide). Restraints kept it within 21 Å, the anions apart, and each hydrogen on an anion near its face. That potential, with D3's dispersion, laid the sheet on the film and set the stack's height. Then r²SCAN+rVV10 relaxed its atoms for up to about eight steps at Γ, and r²SCAN at one other k-point lined up the sheet and the film's middle by the potentials at their atoms. The insulator's edges are medians over 6 cells of the glass alone, which PET-MAD quenched and r²SCAN relaxed. They are from PBE0 with 1/ε∞ of exact exchange, in one snapshot of PET-MAD's zero-point and 300 K vibrations. The sheet is cut from the 2H crystal, as r²SCAN+rVV10 relaxes that. Its edges are the free sheet's in HSE06, each moved as spin–orbit coupling moves r²SCAN's. The code is our DFT code, but for the crystal, the spin–orbit shifts and the glass's ε∞, which are VASP's.", "check_against_measurements": {"summary": "This method failed its check, against 20 barriers for holes by photoemission on MoS₂ and WS₂ of one or more layers. A change of insulator was 1.31 eV off (root mean square), where 0.5 was allowed and predicting no change gives 1.28. The values were 1.0 eV off, and the worst, one each of TiO₂ and ZnO, 2.5 eV. Three changes of channel on silica were 0.95 eV off, against 0.57. Six conduction edges by internal photoemission were from 0.4 eV too low to 1.4 eV too high. These figures are from before hydrogen was tethered to the anions in the melt. The channel's gap, which the barrier for electrons subtracts, is unchecked, as are the density, the permittivity and the bonds.", "properties": {}}, "caveats": ["The barriers rest on the dipoles of the film's faces, which the potential and the assumed amount of hydrogen set, and the standard errors leave that out. The potential feels no long-range field, and nothing keeps a film unpolarised. So a stack's barriers are for the film's middle, between faces whose own can differ by 2 eV. An insulator that is grown on a sheet may meet it quite differently, and its screening of the sheet's gap isn't included.", "A stack has a gap if r²SCAN gives it over 0.3 eV at its one k-point. The others are averaged in, and the mean is unsound if they are the majority.", "By our own rule, a cell is partly crystallised if its cations' strongest Bragg peak is over half a perfect crystal's. Glassy ones have 0.15 to 0.4 of it, and some lie between.", "The hybrid's gaps of these glasses can miss those of real films by about 2 eV either way. Silica's is 9.9 eV against a measured 8.9 (Afanas'ev and Stesmans, 2000).", "The quick quench leaves defects in some films, such as molecules of water, or silicon with under four anions."], "this_stack": {"electron_barrier_ev": 1.819, "hole_barrier_ev": 3.451, "r2scan_gap_at_one_k_point_ev": 1.529}, "mean_of_all_stacks": {"electron_barrier_ev": 1.264, "hole_barrier_ev": 4.007, "percent_with_a_gap": 100.0}, "partly_crystallised": false, "strongest_bragg_peak_of_the_cations": 0.169, "closest_pair_across_without_hydrogen": {"atoms": "Te–O", "angstrom": 3.2}, "hydrogens_on_no_anion": 0, "oxygens_with_two_or_more_hydrogens": 0, "quench_ps": 14.7, "structure_from_learned_potential": {"lattice_angstrom": [[12.271, 0.0, 0.0], [-6.135, 10.627, 0.0], [0.0, 0.0, 27.008]], "sites_fractional": [["Mo", 0.1544, 0.667, 0.0608], ["Te", 0.8189, 0.3329, 0.9933], ["Te", 0.8217, 0.3337, 0.1268], ["Mo", 0.321, 0.9995, 0.0625], ["Te", 0.9879, 0.6673, 0.9944], ["Te", 0.9877, 0.6669, 0.1272], ["Mo", 0.1538, 0.1669, 0.0603], ["Te", 0.8219, 0.8334, 0.9939], ["Te", 0.8211, 0.8351, 0.127], ["Mo", 0.3208, 0.4998, 0.0601], ["Te", 0.9876, 0.1674, 0.9935], ["Te", 0.9856, 0.1678, 0.1253], ["Mo", 0.4882, 0.8339, 0.0607], ["Te", 0.1545, 0.5012, 0.9934], ["Te", 0.1538, 0.4991, 0.1264], ["Mo", 0.4868, 0.3323, 0.0608], ["Te", 0.1564, 0.9996, 0.9955], ["Te", 0.1531, 0.0011, 0.1279], ["Mo", 0.655, 0.6676, 0.0607], ["Te", 0.3209, 0.3323, 0.9935], ["Te", 0.3201, 0.3332, 0.1268], ["Mo", 0.8206, 0.0004, 0.0597], ["Te", 0.4883, 0.6672, 0.9941], ["Te", 0.4873, 0.6663, 0.1267], ["Mo", 0.6544, 0.1669, 0.0607], ["Te", 0.3211, 0.8345, 0.9947], ["Te", 0.3214, 0.8321, 0.1278], ["Mo", 0.8212, 0.5, 0.0606], ["Te", 0.4853, 0.1635, 0.9953], ["Te", 0.4888, 0.1676, 0.1278], ["Mo", 0.9878, 0.834, 0.0612], ["Te", 0.6542, 0.5, 0.9945], ["Te", 0.6543, 0.5002, 0.1268], ["Mo", 0.987, 0.3345, 0.0594], ["Te", 0.6536, 0.0004, 0.9936], ["Te", 0.6551, 0.0003, 0.127], ["Ta", 0.6475, 0.3529, 0.6566], ["O", 0.5405, 0.2989, 0.7095], ["O", 0.1228, 0.2577, 0.5107], ["O", 0.1849, 0.8977, 0.4628], ["O", 0.4511, 0.7691, 0.4382], ["Al", 0.0016, 0.4702, 0.3982], ["Al", 0.5221, 0.5384, 0.6354], ["O", 0.8836, 0.9373, 0.4666], ["Ta", 0.0949, 0.3952, 0.5094], ["O", 0.1265, 0.155, 0.6121], ["O", 0.9448, 0.2965, 0.7355], ["Al", 0.6635, 0.6837, 0.5359], ["Al", 0.4661, 0.177, 0.7511], ["Al", 0.7097, 0.2407, 0.3985], ["O", 0.984, 0.4581, 0.6671], ["O", 0.3678, 0.2392, 0.3809], ["O", 0.3055, 0.1919, 0.6599], ["O", 0.0943, 0.003, 0.7025], ["O", 0.7684, 0.2282, 0.8515], ["O", 0.8249, 0.7383, 0.5555], ["Ta", 0.4158, 0.1895, 0.563], ["O", 0.7859, 0.4762, 0.693], ["O", 0.6843, 0.8295, 0.5645], ["O", 0.7554, 0.5556, 0.4197], ["Ta", 0.949, 0.6225, 0.6796], ["Al", 0.7028, 0.1089, 0.6221], ["Ta", 0.5597, 0.5801, 0.7632], ["O", 0.2544, 0.6004, 0.6241], ["Al", 0.4932, 0.804, 0.7455], ["Al", 0.6059, 0.9326, 0.5448], ["O", 0.2331, 0.7475, 0.3965], ["Al", 0.3998, 0.3757, 0.4107], ["O", 0.9111, 0.2504, 0.5024], ["O", 0.1888, 0.3169, 0.2974], ["Al", 0.6247, 0.5514, 0.4516], ["O", 0.0885, 0.4703, 0.4506], ["O", 0.4549, 0.438, 0.4701], ["O", 0.9578, 0.7657, 0.4441], ["O", 0.918, 0.7537, 0.7099], ["O", 0.9769, 0.0436, 0.3281], ["O", 0.5045, 0.6788, 0.6363], ["O", 0.6097, 0.292, 0.3744], ["O", 0.3149, 0.1497, 0.7676], ["O", 0.7, 0.9667, 0.4864], ["O", 0.9844, 0.6362, 0.5098], ["Al", 0.8962, 0.6724, 0.386], ["Al", 0.3907, 0.4399, 0.5276], ["Al", 0.8831, 0.8086, 0.7731], ["O", 0.7507, 0.2605, 0.6498], ["O", 0.7884, 0.3993, 0.5395], ["O", 0.745, 0.0973, 0.7647], ["Al", 0.39, 0.7948, 0.4953], ["O", 0.0295, 0.0282, 0.8996], ["O", 0.9, 0.6076, 0.6122], ["Ta", 0.8838, 0.2392, 0.8046], ["O", 0.515, 0.9013, 0.7946], ["O", 0.6453, 0.7027, 0.4694], ["O", 0.8941, 0.1234, 0.4204], ["Al", 0.244, 0.6593, 0.6839], ["O", 0.7267, 0.8902, 0.3843], ["O", 0.3692, 0.7949, 0.7079], ["O", 0.0936, 0.4651, 0.3484], ["O", 0.0511, 0.6222, 0.8731], ["O", 0.8632, 0.9293, 0.7363], ["Al", 0.1671, 0.9963, 0.7592], ["O", 0.1235, 0.6983, 0.6728], ["O", 0.2282, 0.0118, 0.3329], ["O", 0.9895, 0.4215, 0.8099], ["Al", 0.9061, 0.2811, 0.6721], ["O", 0.9292, 0.7166, 0.8116], ["Ta", 0.3919, 0.1108, 0.3573], ["O", 0.6246, 0.8752, 0.7046], ["O", 0.2286, 0.7117, 0.4952], ["O", 0.4837, 0.9574, 0.5061], ["Al", 0.665, 0.4523, 0.3706], ["O", 0.451, 0.4165, 0.7911], ["O", 0.0445, 0.4496, 0.5637], ["O", 0.7937, 0.5544, 0.3322], ["O", 0.8208, 0.109, 0.6659], ["O", 0.86, 0.3483, 0.3866], ["Ta", 0.1099, 0.7258, 0.4567], ["O", 0.0508, 0.1233, 0.2301], ["O", 0.5982, 0.9476, 0.6137], ["O", 0.2672, 0.3933, 0.4014], ["O", 0.4971, 0.1049, 0.3063], ["Ta", 0.8281, 0.0542, 0.3616], ["O", 0.6981, 0.0009, 0.2898], ["O", 0.074, 0.3217, 0.6463], ["O", 0.3594, 0.6112, 0.3377], ["O", 0.0001, 0.6112, 0.402], ["O", 0.6131, 0.4623, 0.6202], ["Al", 0.7703, 0.255, 0.5171], ["Al", 0.8669, 0.0809, 0.4901], ["O", 0.1076, 0.0281, 0.5194], ["Ta", 0.8373, 0.5718, 0.5453], ["O", 0.2135, 0.2918, 0.7307], ["O", 0.1029, 0.0413, 0.4066], ["Al", 0.509, 0.0837, 0.4691], ["Ta", 0.2278, 0.4425, 0.3438], ["O", 0.9271, 0.2113, 0.3116], ["Al", 0.0997, 0.4704, 0.6237], ["O", 0.961, 0.1554, 0.8277], ["Al", 0.6327, 0.8333, 0.6387], ["Al", 0.6679, 0.2933, 0.8467], ["O", 0.9854, 0.5745, 0.7503], ["O", 0.4637, 0.8785, 0.3345], ["O", 0.4664, 0.6573, 0.7647], ["Al", 0.3891, 0.6292, 0.5843], ["O", 0.2768, 0.0358, 0.5765], ["O", 0.2805, 0.4945, 0.5357], ["Al", 0.5821, 0.0287, 0.3182], ["O", 0.3538, 0.4353, 0.64], ["Al", 0.7744, 0.0017, 0.7186], ["O", 0.7191, 0.6985, 0.7858], ["O", 0.0385, 0.965, 0.7994], ["Al", 0.3269, 0.9112, 0.7175], ["O", 0.7952, 0.8696, 0.6447], ["O", 0.6941, 0.1057, 0.366], ["Al", 0.0663, 0.9635, 0.3481], ["Ta", 0.3756, 0.7506, 0.3776], ["O", 0.7735, 0.451, 0.8305], ["O", 0.4343, 0.0426, 0.4106], ["O", 0.5783, 0.5599, 0.6982], ["O", 0.2065, 0.2257, 0.8348], ["O", 0.6818, 0.5434, 0.5137], ["Ta", 0.1857, 0.0227, 0.6376], ["Ta", 0.045, 0.9413, 0.4609], ["O", 0.3591, 0.3025, 0.5577], ["Al", 0.7201, 0.8586, 0.4488], ["O", 0.4625, 0.1783, 0.5002], ["Ta", 0.2183, 0.2899, 0.6615], ["Al", 0.0768, 0.1316, 0.5512], ["O", 0.572, 0.1886, 0.7996], ["Ta", 0.9378, 0.574, 0.8182], ["O", 0.5439, 0.2157, 0.6075], ["Al", 0.0492, 0.0822, 0.8396], ["O", 0.9631, 0.8053, 0.348], ["Al", 0.3039, 0.2869, 0.7792], ["O", 0.1955, 0.5384, 0.7255], ["O", 0.0058, 0.9111, 0.619], ["O", 0.4773, 0.0484, 0.728], ["O", 0.5082, 0.5685, 0.5633], ["O", 0.4544, 0.7631, 0.5461], ["Al", 0.5816, 0.0532, 0.7771], ["Al", 0.9301, 0.8949, 0.6806], ["Al", 0.043, 0.1768, 0.2878], ["O", 0.5461, 0.489, 0.3864], ["O", 0.2685, 0.948, 0.665], ["O", 0.6733, 0.1974, 0.462], ["O", 0.9109, 0.0437, 0.5522], ["Al", 0.043, 0.4647, 0.7431], ["O", 0.5745, 0.292, 0.8944], ["O", 0.7057, 0.1251, 0.5575], ["O", 0.2232, 0.8948, 0.7636], ["Al", 0.8562, 0.8873, 0.5821], ["H", 0.6756, 0.9271, 0.2704], ["H", 0.8091, 0.5778, 0.2981], ["H", 0.9293, 0.2887, 0.3208], ["H", 0.1284, 0.1745, 0.2129], ["H", 0.5912, 0.3731, 0.9055], ["H", 0.2527, 0.2454, 0.8655], ["H", 0.0202, 0.946, 0.9022], ["H", 0.1064, 0.7098, 0.88]]}, "structure_after_r2scan": {"lattice_angstrom": [[12.271, 0.0, 0.0], [-6.135, 10.627, 0.0], [0.0, 0.0, 27.008]], "sites_fractional": [["Mo", 0.0716, 0.5889, 0.0655], ["Te", 0.7391, 0.2549, 0.9983], ["Te", 0.739, 0.2541, 0.1319], ["Mo", 0.2411, 0.9224, 0.0658], ["Te", 0.9052, 0.588, 0.9987], ["Te", 0.9055, 0.5873, 0.1327], ["Mo", 0.0698, 0.0888, 0.0647], ["Te", 0.7393, 0.755, 0.9987], ["Te", 0.738, 0.7558, 0.1322], ["Mo", 0.2405, 0.4237, 0.0644], ["Te", 0.9047, 0.0886, 0.9974], ["Te", 0.9038, 0.0877, 0.1318], ["Mo", 0.4044, 0.7537, 0.0651], ["Te", 0.0716, 0.4221, 0.9985], ["Te", 0.0723, 0.4207, 0.1313], ["Mo", 0.4052, 0.2526, 0.0646], ["Te", 0.0713, 0.9189, 0.0007], ["Te", 0.072, 0.9225, 0.1317], ["Mo", 0.5712, 0.5903, 0.0655], ["Te", 0.2385, 0.2548, 0.998], ["Te", 0.2401, 0.2561, 0.1295], ["Mo", 0.7399, 0.9227, 0.0648], ["Te", 0.4061, 0.5895, 0.9978], ["Te", 0.4046, 0.5886, 0.1321], ["Mo", 0.5713, 0.0894, 0.065], ["Te", 0.2385, 0.7552, 0.9988], ["Te", 0.239, 0.7548, 0.1322], ["Mo", 0.7409, 0.4217, 0.0655], ["Te", 0.405, 0.0872, 0.9977], ["Te", 0.4062, 0.0889, 0.1324], ["Mo", 0.9035, 0.7521, 0.0661], ["Te", 0.573, 0.4235, 0.0002], ["Te", 0.572, 0.4215, 0.1311], ["Mo", 0.9045, 0.2533, 0.065], ["Te", 0.5718, 0.922, 0.9987], ["Te", 0.5721, 0.9219, 0.1311], ["Ta", 0.6671, 0.3708, 0.6554], ["O", 0.5586, 0.316, 0.7076], ["O", 0.1401, 0.2751, 0.5099], ["O", 0.2034, 0.9159, 0.4614], ["O", 0.4691, 0.7854, 0.4372], ["Al", 0.0178, 0.4892, 0.3978], ["Al", 0.5408, 0.5562, 0.6342], ["O", 0.9016, 0.9555, 0.4645], ["Ta", 0.1125, 0.4128, 0.5079], ["O", 0.1405, 0.1685, 0.6116], ["O", 0.9611, 0.3163, 0.7344], ["Al", 0.6818, 0.7008, 0.5348], ["Al", 0.4863, 0.1935, 0.7493], ["Al", 0.7234, 0.258, 0.3983], ["O", 0.0015, 0.4759, 0.6643], ["O", 0.3842, 0.2612, 0.3781], ["O", 0.3259, 0.2089, 0.6553], ["O", 0.1158, 0.0193, 0.7008], ["O", 0.7853, 0.2394, 0.8496], ["O", 0.8432, 0.7554, 0.5545], ["Ta", 0.433, 0.2092, 0.5637], ["O", 0.804, 0.4917, 0.6931], ["O", 0.7027, 0.8463, 0.5639], ["O", 0.7737, 0.5747, 0.4188], ["Ta", 0.9688, 0.6367, 0.6792], ["Al", 0.7206, 0.1267, 0.6211], ["Ta", 0.5806, 0.5979, 0.7616], ["O", 0.2729, 0.6167, 0.6232], ["Al", 0.5136, 0.8209, 0.744], ["Al", 0.6236, 0.9512, 0.5436], ["O", 0.2519, 0.7658, 0.3964], ["Al", 0.417, 0.3965, 0.409], ["O", 0.928, 0.2673, 0.5009], ["O", 0.207, 0.3364, 0.2967], ["Al", 0.6425, 0.5693, 0.4504], ["O", 0.1053, 0.4914, 0.45], ["O", 0.4724, 0.4569, 0.4687], ["O", 0.975, 0.7823, 0.4447], ["O", 0.9386, 0.7698, 0.709], ["O", 0.9952, 0.0639, 0.3278], ["O", 0.5229, 0.6964, 0.635], ["O", 0.6236, 0.3096, 0.3737], ["O", 0.3349, 0.1656, 0.7654], ["O", 0.7181, 0.9838, 0.4856], ["O", 0.0019, 0.6512, 0.5093], ["Al", 0.9145, 0.6919, 0.3854], ["Al", 0.4078, 0.4578, 0.5261], ["Al", 0.9032, 0.8247, 0.7723], ["O", 0.7692, 0.2783, 0.6486], ["O", 0.8051, 0.4155, 0.5386], ["O", 0.7648, 0.1134, 0.7619], ["Al", 0.4075, 0.8114, 0.4941], ["O", 0.063, 0.0636, 0.8995], ["O", 0.917, 0.6239, 0.6118], ["Ta", 0.9021, 0.2525, 0.8035], ["O", 0.5358, 0.9189, 0.7928], ["O", 0.6639, 0.721, 0.4683], ["O", 0.9117, 0.1424, 0.4191], ["Al", 0.2632, 0.6745, 0.6834], ["O", 0.7441, 0.9098, 0.3829], ["O", 0.3893, 0.8109, 0.7063], ["O", 0.1044, 0.4768, 0.3481], ["O", 0.0594, 0.6294, 0.8752], ["O", 0.8847, 0.9467, 0.7347], ["Al", 0.1876, 0.0122, 0.7579], ["O", 0.1433, 0.7144, 0.6723], ["O", 0.2476, 0.0325, 0.3321], ["O", 0.0092, 0.4357, 0.8105], ["Al", 0.9247, 0.3002, 0.6709], ["O", 0.9452, 0.7285, 0.8104], ["Ta", 0.4119, 0.1333, 0.3562], ["O", 0.6448, 0.8921, 0.703], ["O", 0.2461, 0.7295, 0.495], ["O", 0.5006, 0.9744, 0.505], ["Al", 0.6838, 0.4715, 0.3696], ["O", 0.4729, 0.4335, 0.7887], ["O", 0.0619, 0.466, 0.562], ["O", 0.8124, 0.5751, 0.3314], ["O", 0.84, 0.1276, 0.6643], ["O", 0.8716, 0.3729, 0.3906], ["Ta", 0.1282, 0.7436, 0.4558], ["O", 0.0668, 0.1358, 0.2303], ["O", 0.6164, 0.9651, 0.6127], ["O", 0.283, 0.4136, 0.4013], ["O", 0.5149, 0.1259, 0.3049], ["Ta", 0.8457, 0.0736, 0.3602], ["O", 0.7157, 0.0225, 0.288], ["O", 0.0927, 0.3392, 0.6448], ["O", 0.3725, 0.6296, 0.3366], ["O", 0.0199, 0.6324, 0.4003], ["O", 0.6311, 0.4794, 0.6183], ["Al", 0.7872, 0.2719, 0.5157], ["Al", 0.885, 0.0983, 0.4887], ["O", 0.1241, 0.0452, 0.5182], ["Ta", 0.855, 0.5886, 0.5446], ["O", 0.2334, 0.3052, 0.7285], ["O", 0.1228, 0.0621, 0.406], ["Al", 0.5233, 0.1018, 0.4693], ["Ta", 0.2427, 0.4604, 0.3431], ["O", 0.9455, 0.2301, 0.3095], ["Al", 0.1178, 0.4873, 0.6219], ["O", 0.978, 0.166, 0.8243], ["Al", 0.6521, 0.8507, 0.6369], ["Al", 0.684, 0.3042, 0.8467], ["O", 0.0035, 0.5885, 0.7502], ["O", 0.4837, 0.9019, 0.3349], ["O", 0.4855, 0.6734, 0.7627], ["Al", 0.4076, 0.6474, 0.5832], ["O", 0.2947, 0.0533, 0.5739], ["O", 0.2981, 0.5129, 0.5343], ["Al", 0.6009, 0.0504, 0.3164], ["O", 0.3731, 0.4521, 0.639], ["Al", 0.7955, 0.0182, 0.7164], ["O", 0.7387, 0.718, 0.7845], ["O", 0.059, 0.98, 0.7981], ["Al", 0.3479, 0.9281, 0.7148], ["O", 0.8151, 0.888, 0.6437], ["O", 0.713, 0.1274, 0.3645], ["Al", 0.0862, 0.9853, 0.3473], ["Ta", 0.3949, 0.7708, 0.3764], ["O", 0.7883, 0.4623, 0.8301], ["O", 0.4506, 0.064, 0.4103], ["O", 0.5998, 0.5798, 0.6963], ["O", 0.2264, 0.2443, 0.8317], ["O", 0.6992, 0.5606, 0.5124], ["Ta", 0.2041, 0.0369, 0.6356], ["Ta", 0.0637, 0.9593, 0.4595], ["O", 0.3734, 0.3204, 0.5566], ["Al", 0.7377, 0.8765, 0.4473], ["O", 0.4805, 0.1982, 0.501], ["Ta", 0.2368, 0.3063, 0.6596], ["Al", 0.0943, 0.1489, 0.5504], ["O", 0.5925, 0.2051, 0.7971], ["Ta", 0.953, 0.5862, 0.8189], ["O", 0.5615, 0.2317, 0.6073], ["Al", 0.071, 0.099, 0.8381], ["O", 0.9823, 0.8273, 0.349], ["Al", 0.3255, 0.3037, 0.7775], ["O", 0.2135, 0.553, 0.7247], ["O", 0.024, 0.9256, 0.6174], ["O", 0.4982, 0.0654, 0.7254], ["O", 0.5255, 0.586, 0.5618], ["O", 0.4732, 0.7811, 0.5449], ["Al", 0.6026, 0.0705, 0.775], ["Al", 0.9501, 0.9105, 0.6793], ["Al", 0.0618, 0.1958, 0.2865], ["O", 0.5648, 0.5088, 0.3853], ["O", 0.2898, 0.9643, 0.6621], ["O", 0.6875, 0.2127, 0.4615], ["O", 0.9283, 0.0605, 0.5506], ["Al", 0.0637, 0.4815, 0.7455], ["O", 0.5841, 0.2867, 0.894], ["O", 0.7235, 0.1426, 0.5564], ["O", 0.2441, 0.9113, 0.7606], ["Al", 0.8747, 0.9046, 0.5809], ["H", 0.6985, 0.9571, 0.2645], ["H", 0.8279, 0.5971, 0.2971], ["H", 0.9491, 0.3094, 0.3153], ["H", 0.1422, 0.1872, 0.2115], ["H", 0.5951, 0.3606, 0.9107], ["H", 0.2674, 0.2653, 0.8637], ["H", 0.0642, 0.9897, 0.9103], ["H", 0.1011, 0.7111, 0.8905]]}, "definitions": "The barrier for holes is the channel's valence edge less the insulator's, and that for electrons is the insulator's conduction edge less the channel's. By our own rule, the glass's valence edge passes over one filled level for every 20 anions, which in oxides usually puts it 0.2 to 0.7 eV under the highest, and with nitrogen can put it further. Its conduction edge passes over up to as many empty levels that are spread over fewer than ten atoms.", "run_times": ["r²SCAN and HSE06 on the channel in our DFT code, 2 runs (3 to 12 atoms): 17 to 235 s each on 16 vCPUs (AMD EPYC, Intel Xeon).", "melt, quench and vibrations of the glass with PET-MAD, 6 runs (112 atoms): 2,034 to 2,178 s each on 4 vCPUs (AMD EPYC).", "r²SCAN relaxation of the glass in our DFT code, 6 runs (112 atoms): 104 to 454 s each on 16 vCPUs (AMD EPYC, Intel Xeon).", "levels of the glass in our DFT code, once with HSE06 and twice with dielectric-dependent PBE0, 6 runs (112 atoms): 170 to 621 s each on 16 vCPUs (AMD EPYC, Intel Xeon).", "melt and quench of the film with PET-MAD, 16 runs (163 atoms): 2,739 to 3,248 s each on 4 vCPUs (AMD EPYC).", "relaxation of the sheet on the film with PET-MAD and D3, 16 runs (199 atoms): 315 to 907 s each on 4 vCPUs (AMD EPYC, Intel Xeon).", "r²SCAN+rVV10 relaxation of the stack in our DFT code, 16 runs (199 atoms): 102 to 354 s each on 16 vCPUs (AMD EPYC, Intel Xeon)."]}